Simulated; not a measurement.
{"formula": "BaB12H12", "space_group": "P31c", "property": "relaxed structure and formation energy", "method": {"name": "r²SCAN", "program": "dft", "known_error": "On compounds other than oxides and halides in our tests, it missed measured formation enthalpies by 0.06 eV per atom and volumes by 1.6% on average. Its competing phases and elements may have used one too. Put on one zero, their energies agreed within 0.13 meV per atom in nine of ten, but about one magnetic run in fifty ended in another state."}, "notes": ["A learned potential took the relaxation's first steps, and DFT finished it. No distortion of lower symmetry was looked for, except any that an order of spins or orbitals brings, so the crystal may be unstable against one.", "The hull is built from a list of measured and predicted phases of these elements, in the same method. Most of those were relaxed by a learned potential and then loosely by DFT, which in a few left the potential's cell as it was.", "The formation energy leaves out zero-point energy, which matters with so much hydrogen.", "A label such as B1 counts that element's sites, in the structure's order.", "The formation energy is relative to bcc Ba, α-rhombohedral B and H₂ molecules.", "Our list of phases has no other structure of this formula, so none was compared.", "The gap in r²SCAN is typically 20 to 30% too narrow, by our tests."], "structure": {"cell": {"a": 7.292, "c": 11.776}, "sites": [["Ba", "2b", "1/3", "2/3", -0.0003], ["B", "6c", 0.0848, 0.4711, 0.3477], ["B", "6c", 0.1365, 0.7194, 0.4023], ["B", "6c", 0.1797, 0.5448, 0.4887], ["B", "6c", 0.2121, 0.6998, 0.2613], ["H", "6c", 0.0016, 0.7596, 0.9223], ["H", "6c", 0.0739, 0.4586, 0.5706], ["H", "6c", 0.0902, 0.4223, 0.8249], ["H", "6c", 0.1243, 0.7243, 0.1816]], "relaxed_in": "r²SCAN", "before_relaxation": {"source": "a calculated one from the Materials Project", "space_group": "P31c", "cell": {"a": 7.305, "c": 11.81}, "sites": [["Ba", "2b", "1/3", "2/3", 0], ["B", "6c", 0.0852, 0.4713, 0.3478], ["B", "6c", 0.1366, 0.7193, 0.4023], ["B", "6c", 0.1799, 0.5449, 0.4885], ["B", "6c", 0.2121, 0.6997, 0.2616], ["H", "6c", 0.0011, 0.7592, 0.9223], ["H", "6c", 0.0747, 0.4587, 0.5703], ["H", "6c", 0.0893, 0.4218, 0.8249], ["H", "6c", 0.1241, 0.7242, 0.1822]]}}, "values": {"formation_energy_eV_per_atom": -0.401, "energy_above_hull_meV_per_atom": 0, "cohesive_energy_eV_per_atom": 4.58, "band_gap_eV": 6.26, "gap_is_direct": false, "least_direct_gap_eV": 6.29, "density_g_per_cm3": 1.71, "volume_Å3_per_atom": 10.85, "magnetic_order": "none", "dimensions_of_bonding": 3, "is_polar": true, "nearest_neighbours_Å": {"B–H": 1.2, "Ba–H": 2.72}, "neighbours": {"Ba": "12 H at 2.72 to 2.96 Å [distorted BaH₁₂ icosahedron]", "B1, B2, B3 and B4": "1 H at 1.20 Å and 5 B at 1.77 to 1.78 Å", "H1, H2, H3 and H4": "1 B at 1.20 Å and 1 Ba at 2.72 to 2.96 Å"}, "shortest_distances_of_other_pairs_Å": {"Ba–B": 3.23}, "lowest_mixture_of_other_formulas": [{"formula": "B14H16", "space_group": "C2/c", "share_of_atoms": 0.654, "formation_energy_eV_per_atom": -0.108, "structure_is_by_analogy": true}, {"formula": "Ba(BH4)2", "space_group": "Pbcn", "share_of_atoms": 0.18, "formation_energy_eV_per_atom": -0.462, "structure_is_from": "the Materials Project"}, {"formula": "BaB6", "space_group": "Pm-3m", "share_of_atoms": 0.166, "formation_energy_eV_per_atom": -0.503, "structure_is_from": "the Materials Project"}], "energy_above_that_mixture_meV_per_atom": -163}, "notes_on_the_results": {"notes": ["The relaxed crystal is itself among the listed phases, one from the Materials Project, and the Materials Project or the COD lists a sample in its space group.", "No moments survive from a start with parallel spins.", "The band gap is indirect, from H to Γ. The least direct gap lies at Γ."]}, "run_times": {"relaxation_and_ground_state": ["The learned potential PET-MAD, first guess at the structure, which DFT may not use (50 atoms): 13 s on 4 vCPUs (AMD EPYC).", "r²SCAN single point, 2 runs (50 atoms): 13 s (81 k-points) and 14 s (32 k-points, spin-polarised) on 16 vCPUs (AMD EPYC).", "r²SCAN relaxation (50 atoms, 32 k-points, 5 steps): 16 s on 16 vCPUs (AMD EPYC).", "r²SCAN single point with band energies, 2 runs (50 atoms, 32 k-points): 15 s (bands at 21 k-points) and 17 s (bands at 25 k-points) on 16 vCPUs (AMD EPYC).", "Together these used 21 vCPU-minutes."]}}